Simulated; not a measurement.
{"formula": "Ag3AsS4", "space_group": "Pmn2_1", "property": "surface energy and band edges", "of": {"face": "(1 2 0)", "termination": "S, with Ag at 0.08 Å, Ag (out of AgS) at 0.36 Å, S (out of AgS) at 0.66 Å and S at 1.46 Å beneath it as cut"}, "method": {"name": "r²SCAN on a slab", "program": "dft"}, "notes": ["The cut isn't flat, but goes round some atoms.", "The cut breaks 8.8 Ag–S (2.53 to 2.58 Å) bonds per nm², for the two new faces together.", "The slab is bare and stoichiometric. A learned potential (PET-OMat) chose its cut and starting positions, from which r²SCAN relaxed it.", "The remaining notes are on the crystal's structure and ground state.", "r²SCAN puts Cu's and Ag's filled d levels too high, so such a compound's gap is typically 0.6 to 1.1 eV too narrow, and can close."], "caution": "Some of these results are doubtful; see the notes after them.", "values": {"surface_energy_J_per_m2": null, "ionisation_energy_eV": null, "electron_affinity_eV": null}, "structure": {"cell": {"a": 7.818, "b": 6.987, "c": 6.613}, "sites": [["Ag", "2a", 0, 0.1499, 0], ["Ag", "4b", 0.2326, 0.3091, 0.4593], ["As", "2a", 0, 0.8141, 0.4786], ["S", "2a", 0, 0.1026, 0.6098], ["S", "2a", 0, 0.8133, 0.1478], ["S", "4b", 0.2293, 0.6589, 0.5833]], "relaxed_in": "r²SCAN", "starting_structure": "a measured one from the Crystallography Open Database", "slab": {"atoms": 64, "thickness_A": 12.8, "surface_cell": {"a": 6.61, "b": 17.13, "gamma": 90.0}}}, "ground_state": {"method": "r²SCAN", "program": "dft", "energy_above_hull_meV_per_atom": 0, "magnetic_order": "none"}, "notes_on_the_results": {"notes": ["More than 3.5 Å below the face, neighbouring atoms move 0.5 Å against each other as the slab relaxes, so it may no longer be a piece of this crystal. So its figures are unreliable, and none is given as a value."], "on_the_method": {"known_error": "None applies, since it gives no value."}}, "run_times": {"this_property": ["The learned potential PET-OMat, first guess at the structure, which DFT may not use (16 atoms): 8 s on 4 vCPUs (Intel Xeon).", "The learned potential PET-OMat, screening and relaxations of candidate slabs, 3 runs (at most 128 atoms): from 59 s (1 face) to 5.8 min (14 faces) on 16 vCPUs, summing to 7.9 min.", "r²SCAN relaxation in a fixed cell, 5 runs (cell with vacuum): from 2.9 min (48 atoms, 12 k-points, 3 steps) to 22 min (64 atoms, 8 k-points, 9 steps) on 16 vCPUs, summing to 37 min.", "r²SCAN single point, 5 runs (cell with vacuum): from 26 s (32 atoms, 15 k-points) to 3.0 min (64 atoms, 10 k-points) on 16 vCPUs (AMD EPYC), summing to 6.6 min.", "r²SCAN single point, 5 runs: from 37 s (16 atoms, 100 k-points) to 68 s (32 atoms, 6 k-points, cell with vacuum) on 4 vCPUs (AMD EPYC), summing to 4.0 min.", "r²SCAN single point with band energies, 2 runs (48 atoms, cell with vacuum): 3.4 min (15 k-points, bands at 14 k-points) and 3.5 min (20 k-points, bands at 16 k-points) on 16 vCPUs (AMD EPYC).", "r²SCAN single point with band energies (16 atoms, 54 k-points, bands at 1 k-point): 23 s on 4 vCPUs (AMD EPYC).", "HSE06 single point with band energies (16 atoms, 54 k-points, bands at 2 k-points): 4.3 min on 16 vCPUs (AMD EPYC).", "HSE06 single point, 2 runs (32 atoms, cell with vacuum): 8.4 min (9 k-points) and 15 min (6 k-points) on 16 vCPUs (AMD EPYC).", "Together these used 23 vCPU-hours.", "These runs were for 3 cuts of its faces together."]}}